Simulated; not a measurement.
{"formula": "PbIn2S4", "space_group": "Pnma", "property": "relaxed structure and formation energy", "method": {"name": "r²SCAN", "program": "dft", "known_error": "On compounds other than oxides and halides in our tests, it missed measured formation enthalpies by 0.06 eV per atom and volumes by 1.6% on average. Its competing phases and elements may have used one too. Put on one zero, their energies agreed within 0.13 meV per atom in nine of ten, but about one magnetic run in fifty ended in another state."}, "notes": ["The values with spin–orbit coupling rest on a further run, with no atom moved. All the others leave it out. In our tests on four compounds of Pb, formation energies lay 0.12 eV per atom below measured enthalpies on average without the coupling, and 0.03 below with it.", "The hull is built from a list of measured and predicted phases of these elements, in the same method. Most of those were relaxed by a learned potential and then loosely by DFT, which in a few left the potential's cell as it was.", "Without spin–orbit coupling, which lowers free atoms of Tl, Pb, Bi and Po, the cohesive energy is too high.", "A label such as In1 counts that element's sites, in the structure's order.", "The formation energy is relative to fcc Pb, tetragonal In and orthorhombic S₈.", "With spin–orbit coupling a gap in r²SCAN is usually too narrow, so it needn't be nearer the real one than the gap without."], "caution": "Some of these results are doubtful; see the notes after them.", "structure": {"cell": {"a": 11.902, "b": 3.867, "c": 13.746}, "sites": [["Pb", "4c", 0.2541, 0.25, 0.1621], ["In", "4c", 0.0689, 0.25, 0.3872], ["In", "4c", 0.0802, 0.25, 0.9018], ["S", "4c", 0.0882, 0.25, 0.5724], ["S", "4c", 0.2946, 0.25, 0.8363], ["S", "4c", 0.3768, 0.25, 0.528], ["S", "4c", 0.4629, 0.25, 0.2807]], "relaxed_in": "r²SCAN", "before_relaxation": {"source": "a measured one from the Crystallography Open Database", "space_group": "Pnma", "cell": {"a": 11.686, "b": 3.853, "c": 13.763}, "sites": [["Pb", "4c", 0.2414, 0.25, 0.163], ["In", "4c", 0.0666, 0.25, 0.3901], ["In", "4c", 0.0796, 0.25, 0.899], ["S", "4c", 0.0889, 0.25, 0.5745], ["S", "4c", 0.2941, 0.25, 0.8363], ["S", "4c", 0.3745, 0.25, 0.526], ["S", "4c", 0.4225, 0.25, 0.2817]]}}, "values": {"formation_energy_eV_per_atom": -0.747, "energy_above_hull_meV_per_atom": 0, "cohesive_energy_eV_per_atom": 3.52, "band_gap_eV": 1.73, "gap_is_direct": false, "least_direct_gap_eV": 2.07, "density_g_per_cm3": 5.93, "volume_Å3_per_atom": 22.59, "magnetic_order": "none", "formation_energy_with_spin_orbit_eV_per_atom": -0.708, "band_gap_with_spin_orbit_eV": 1.61, "least_direct_gap_with_spin_orbit_eV": 1.99, "dimensions_of_bonding": 3, "is_polar": false, "nearest_neighbours_Å": {"In–S": 2.56, "Pb–S": 2.96}, "neighbours": {"Pb": "8 S (7 at 2.96 to 3.13 and 1 at 3.56 Å)", "In1 and In2": "6 S at 2.56 to 2.75 Å [InS₆ octahedron, angles 81 to 102°]", "S1": "3 In (1 at 2.56 and 2 at 2.75 Å) and 2 Pb at 2.96 Å", "S2 and S3": "3 In at 2.61 to 2.71 Å and 2 Pb at 3.09 to 3.13 Å", "S4": "3 In (2 at 2.60 and 1 at 2.63 Å) and 2 Pb at 2.97 and 3.56 Å"}, "shortest_distances_of_other_pairs_Å": {"Pb–In": 3.8, "In–In": 3.83, "Pb–Pb": 3.87}, "lowest_mixture_of_other_formulas": [{"formula": "Pb6In10S21", "space_group": "C2/m", "share_of_atoms": 0.881, "formation_energy_eV_per_atom": -0.74, "structure_is_from": "the Materials Project"}, {"formula": "In2S3", "space_group": "I4_1/amd", "share_of_atoms": 0.119, "formation_energy_eV_per_atom": -0.767, "structure_is_from": "the Materials Project"}], "energy_above_that_mixture_meV_per_atom": -4}, "measured": ["Measured at an unlisted temperature: a = 11.686 Å, b = 3.853 Å and c = 13.763 Å (Krämer and Berroth, Materials Research Bulletin 15, 299, 1980; COD 1524744). The relaxed volume is 2.1% larger. In the measured cell, the relaxed fractional coordinates put the farthest atom 0.47 Å from its measured place.", "Measured on PbIn2S4 (monoclinic): density 5.5 g/cm³.", "Measured on PbIn2S4 (monoclinic): density 5.23 g/cm³ (calculated from X-ray cell).", "Measured: volume 22.13 Å³/atom (diffraction)."], "notes_on_the_results": {"notes": ["DFT reaches this structure both by itself and after a learned potential has taken the relaxation's first steps. No distortion of lower symmetry was looked for, except any that an order of spins or orbitals brings, so the crystal may be unstable against one.", "The crystal's relaxation moved far from the starting structure.", "Through its 8 S, Pb shares faces with 2 Pb and 2 In, edges with 5 In, and corners with 2 Pb and 8 In. Through its 6 S, In1 shares faces with 2 Pb, edges with 4 In, and corners with 6 Pb and 4 In (In–S–In 120 to 131°). Through its 6 S, In2 shares edges with 5 Pb and 4 In, and corners with 2 Pb and 4 In (In–S–In 120 to 131°).", "Learned potentials relaxed some other structures of this formula and put them higher, and DFT didn't calculate them, so one may still be lower. The nearest is in space group Cccm, and is estimated to lie about 30 meV per atom higher.", "The relaxed crystal is itself among the listed phases, one from the Materials Project, and the Materials Project or the COD lists a sample in its space group.", "No moments survive from a start with parallel spins.", "The band gap is indirect, from Γ to the zone-boundary point k = (0, 0.5, 0). The least direct gap lies at a point near k = (0, 0, 0.39). Here k is in the reciprocal axes of the conventional cell.", "Spin–orbit coupling narrows the gap in r²SCAN little, if at all. In our tests on such compounds of Pb, Bi or Po, that gap was typically 20 to 30% narrower than HSE06's, which may itself be too wide."]}, "run_times": {"relaxation_and_ground_state": ["r²SCAN single point, 3 runs (28 atoms): from 25 s (12 k-points) to 41 s (20 k-points, spin-polarised) on 4 vCPUs (AMD EPYC), summing to 1.8 min.", "r²SCAN relaxation, 4 runs (28 atoms): from 17 s (12 k-points, 7 steps) to 22 s (20 k-points, 7 steps) on 16 vCPUs (AMD EPYC), summing to 77 s.", "r²SCAN single point with band energies, 3 runs (28 atoms, 20 k-points): from 22 s (bands at 37 k-points) to 32 s (bands at 65 k-points) on 16 vCPUs (AMD EPYC), summing to 77 s.", "r²SCAN+SOC single point with band energies, 2 runs (28 atoms, 12 k-points): 34 s (bands at 14 k-points) and 74 s (with a search for the band edges over many further k-points) on 16 vCPUs (AMD EPYC).", "Together these used 77 vCPU-minutes."]}}